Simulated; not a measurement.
{"formula": "AgBr", "space_group": "Fm-3m", "property": "the gap, split-off energies, and Rashba and valley splittings of an insulator", "method": {"name": "a study of the band edges with spin–orbit coupling, starting from the crystal as relaxed in r²SCAN", "program": "dft", "settings": {"functional": "r2SCAN"}, "run_in": "r²SCAN with spin–orbit coupling", "as_run": ["The DFT code calculated the crystal again in r²SCAN with spin–orbit coupling, self-consistently and with no atom moved."], "in_general": "The DFT code finds the band edges self-consistently with spin–orbit coupling, on the ground state's structure. A Rashba or other linear coefficient is half the slope at which the spins' branches part, from where time reversal joins them. In r²SCAN, split-off energies lie typically 5% under the measurements in Carrier and Wei (arXiv:cond-mat/0403409). One giant Rashba splitting matches Sakano's photoemission (arXiv:1205.3005). The gaps are too narrow. The DFT code gives the levels and spins. Our own scripts take their differences and slopes, and take the crystal field out of a split-off energy by Hopfield's model."}, "notes": ["The DFT code calculated the crystal again in r²SCAN with spin–orbit coupling, self-consistently and with no atom moved.", "The crystal has an inversion, which with time reversal keeps every level twofold, so no band's spins are split."], "values": {"band_gap_with_spin–orbit_coupling_in_r²SCAN_in_eV": 1.21, "split-off_energy_of_the_valence_edge_in_r²SCAN_in_eV": null, "spin_splitting_at_the_valence_edge_in_r²SCAN_in_meV": 0, "linear_coefficient_of_the_valence_edge's_spin_splitting_in_r²SCAN_in_eV_Å": 0, "share_of_Rashba's_pattern_in_the_valence_edge's_spins_in_r²SCAN_in_%": 0, "share_of_the_valence_edge's_spins_on_one_axis_in_r²SCAN_in_%": null, "overall_share_of_the_valence_edge's_spins_on_one_axis_in_r²SCAN_in_%": null, "split-off_energy_of_the_conduction_edge_in_r²SCAN_in_eV": null, "spin_splitting_at_the_conduction_edge_in_r²SCAN_in_meV": 0, "linear_coefficient_of_the_conduction_edge's_spin_splitting_in_r²SCAN_in_eV_Å": 0, "share_of_Rashba's_pattern_in_the_conduction_edge's_spins_in_r²SCAN_in_%": 0, "share_of_the_conduction_edge's_spins_on_one_axis_in_r²SCAN_in_%": null, "overall_share_of_the_conduction_edge's_spins_on_one_axis_in_r²SCAN_in_%": null, "valley_splitting_of_the_valence_edge_in_r²SCAN_in_meV": 0}, "structure": {"cell": {"a": 5.785}, "sites": [["Ag", "4a", 0, 0, 0], ["Br", "4b", 0.5, 0.5, 0.5]], "relaxed_in": "r²SCAN", "starting_structure": "a measured one from the Crystallography Open Database"}, "notes_on_the_results": {"notes": ["Band gap with the coupling: 1.21 eV, indirect, from L to Γ, against 1.29 eV without it.", "Without the coupling, neither edge is a threefold level that lies clear of the other bands, so no split-off energy is given."]}, "run_times": {"this_calculation": ["r²SCAN+SOC single point with band energies (2 atoms, 6×6×6 k-mesh, with a search for the band edges over many further k-points): 10 s on 4 vCPUs (Intel Xeon)."]}}